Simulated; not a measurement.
{"formula": "La3CuAg3", "space_group": "Imm2", "property": "magnetic moments under pressure", "method": {"name": "r²SCAN, from cells of slightly less and more volume with the shape and atoms relaxed, at 0 K", "program": "dft", "known_error": "In our tests of r²SCAN on three strongly magnetic metals, the net moment's fall with pressure was within 12% of the measured one in two of them, but three times too small in YFe₂, and in 29 crystals whose d ln m/d ln V was 1 or more, another meta-GGA found no magnetic order in half, and typically differed by a factor of two in the rest."}, "caution": "The crystal's structure or ground state is in some doubt; see the notes after the results.", "values": {"log_moment_slope_with_log_volume": 0.21, "hydrostatic_bulk_modulus_GPa": 50.5}, "structure": {"cell": {"a": 3.923, "b": 4.662, "c": 20.085}, "sites": [["La", "2a", 0, 0, 0], ["La", "2a", 0, 0, 0.3722], ["La", "2b", 0, 0.5, 0.1788], ["Cu", "2b", 0, 0.5, 0.6159], ["Ag", "2a", 0, 0, 0.5486], ["Ag", "2a", 0, 0, 0.8228], ["Ag", "2b", 0, 0.5, 0.744]], "relaxed_in": "r²SCAN", "starting_structure": "a calculated one from the Alexandria database"}, "ground_state": {"method": "r²SCAN", "program": "dft", "energy_above_hull_meV_per_atom": 24, "magnetic_order": "ferromagnetic", "kind_of_order_is_decided_in_this_method": false}, "notes_on_the_results": {"notes": ["With 2% less and more volume (steps of 0.02 in ln V), and the shape and atoms relaxed, in the same magnetic order, the pressure changes by +1.04 and −0.98 GPa, which is a bulk modulus of 50.5 GPa. Each 1% of volume changes a by 0.63%, b by 0.22% and c by 0.15%.", "The integral of the spin density's size, which is 0.13 μB per atom, changes by −0.45% when squeezed and by +0.38% when stretched, so d ln m/d ln V is 0.21. The net moment changes by −0.005 and +0.001 μB per formula unit.", "The remaining notes are on the crystal's structure and ground state.", "The magnetic order is undecided, since a rougher run with opposed spins, which are slight within the atomic spheres, ended near or below parallel spins and wasn't followed up. DFT often gives a metal weak moments that the real one lacks, so this one's may not be real."]}, "run_times": {"this_property": ["r²SCAN relaxation in a fixed cell, 6 runs (7 atoms, 480 k-points, spin-polarised): from 41 s (2 steps) to 1.8 min (4 steps) on 16 vCPUs, summing to 6.3 min."]}}